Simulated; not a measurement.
{"formula": "Rb2ZnSnCl6", "space_group": "P1", "property": "refractive index and optical absorption", "method": {"name": "r²SCAN+rVV10 by independent particles, moved to HSE06's gap, without excitons, local fields, phonons or spin–orbit coupling", "program": "dft", "known_error": "In our tests on 54 crystals with direct gaps over 1.2 eV, it missed the refractive index measured below the gap by 3% on average, while Abbe numbers were about a quarter too high, and absorption near the edge was often only half the measured."}, "notes": ["The onsets rest on HSE06's gap, which is too narrow in such halides, and leave out excitons, which lower a real edge and so take back part of that error. In our tests on five, that gap lay from 1.5 eV under the measured edge of absorption to 0.3 above it.", "Coordinates of k are in the reciprocal axes of the conventional cell.", "The remaining notes are on the crystal's structure and ground state.", "The gap of a halide in r²SCAN+rVV10 is typically 25 to 35% too narrow, by our tests."], "caution": "The crystal's structure or ground state is in some doubt; see the notes after the results.", "structure": {"cell": {"a": 7.017, "b": 6.944, "c": 7.832, "alpha": 101.12, "beta": 111.37, "gamma": 113.48}, "sites": [["Rb", "1a", 0, 0, 0], ["Rb", "1a", 0.0638, 0.4953, 0.5167], ["Zn", "1a", 0.45, 0.169, 0.7229], ["Sn", "1a", 0.5318, 0.7532, 0.2458], ["Cl", "1a", 0.0849, -0.0077, 0.448], ["Cl", "1a", 0.0832, 0.5409, 0.1055], ["Cl", "1a", 0.4267, -0.0131, 0.9319], ["Cl", "1a", 0.5186, 0.5172, 0.8801], ["Cl", "1a", 0.5461, 0.4762, 0.4082], ["Cl", "1a", 0.6889, 0.0977, 0.6206]], "relaxed_in": "r²SCAN+rVV10", "starting_structure": "a calculated one from the Alexandria database"}, "values": {"refractive_index_at_long_wavelengths": 1.78, "electronic_permittivity": 3.19, "refractive_index_at_589_nm": 1.83, "refractive_index_at_589_nm_by_polarisation": {"at 36° from b": 1.81, "at 13° from a": 1.83, "nearly perpendicular to the ab plane": 1.86}, "birefringence_at_long_wavelengths": 0.037, "birefringence_at_589_nm": 0.048, "abbe_number": 23, "onset_of_direct_absorption_at_1_per_μm_eV": 4.3, "onset_above_band_gap_eV": 0.17, "onset_of_direct_absorption_at_10_per_μm_eV": 4.49, "direct_absorption_at_589_nm_per_μm": 0, "efficiency_of_an_ideal_solar_cell_0.5_μm_thick_by_direct_absorption_percent": 0.0}, "ground_state": {"method": "r²SCAN+rVV10", "program": "dft", "energy_above_hull_meV_per_atom": 38, "magnetic_order": "none"}, "notes_on_the_results": {"notes": ["Every transition is moved up by 0.59 eV, which makes the least direct gap 4.29 eV, as in HSE06. The band gap in HSE06 is 4.13 eV, and without phonons nothing is absorbed between the two.", "The transition across r²SCAN+rVV10's least direct gap, at the zone-boundary point k = (0, 0, 0.5), is allowed: its Kane energy 2|p|²/m is 2.42 eV, as a mean over polarisations.", "Some polarisation reaches 1 per μm at 4.29 eV, and at 4.48 eV all of them do, a spread of 0.19 eV. The first polarisation lies nearly perpendicular to the ab plane and the last at 28° from b, 83° apart.", "Up to 11 eV, the mean ε₂, smoothed by 0.1 eV, has peaks of 2.3 at 4.6 eV, 3.1 at 5.5 eV, 2.8 at 7.0 eV and 3.5 at 10.2 eV.", "The remaining notes are on the crystal's structure and ground state.", "The crystal's relaxation moved far from the starting structure."]}, "run_times": {"this_property": ["HSE06 single point with band energies (10 atoms, 3×3×3 k-mesh, bands at 8 k-points): 12 s on 16 vCPUs (AMD EPYC).", "r²SCAN+rVV10 single point with independent-particle optics (10 atoms, 4×4×4 k-mesh, 96 bands, k·p interpolation between the k-points): 1.9 min on 4 vCPUs (Intel Xeon).", "r²SCAN+rVV10 single point with independent-particle optics (10 atoms, 4×4×4 k-mesh, 1 k-point for the optics, 26 empty bands): 94 s on 4 vCPUs (Intel Xeon).", "Together these used 17 vCPU-minutes."]}}